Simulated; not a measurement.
{"formula": "W3MoTe8", "space_group": "P-6m2", "property": "orbital make-up of the electronic states", "method": {"name": "r²SCAN+rVV10, with Löwdin's projections of the states", "program": "our DFT code", "known_error": "In our tests on 61 crystals, our DFT code and VASP agreed within 0.05 eV on a centre and 1 point on a share nine times in ten, but another choice of orbitals often changes a share by 10 to 60% of itself, and typically moves a centre by 0.1 eV, or by 0.3 for an early metal's d and 0.7 for a metal's p."}, "notes": ["Our DFT code projects the states on free atoms' orbitals, made orthogonal by Löwdin's method, and our own script averages over energy, so counts and shares are approximate.", "A shell's centre is the mean energy of the middle 80% of its filled states, over all its element's atoms, and its marks are the means around their 10% and 90% points. Its count includes its share of the bonds, so a formally empty shell has one too.", "Energies are from the valence-band top, and states are counted down to −17 eV. A shell may have gaps between its marks, so its centre is a mean and needn't be a level. Weight in a distant band can pull a mark far out, and the centre too.", "The shares of the highest filled and the lowest empty state are means over any states that are degenerate with them. Those within 0.3 eV can differ, since a flatter band nearby can outweigh that state.", "The rest of the states lies in shells that aren't named, such as most elements' outer s, or in no orbital, as between the atoms. Most metals' empty p shells aren't projected on, so their neighbours' counts and shares take in part of that weight.", "These states are calculated without spin–orbit coupling, which would split Te 5p and W 5d.", "The remaining notes are on the crystal's structure and ground state.", "Without spin–orbit coupling, a narrow gap in r²SCAN+rVV10 of a compound of Sb, Te, Hg or Tl can be too wide as well as too narrow.", "With spin–orbit coupling a gap in r²SCAN+rVV10 is usually too narrow, so it needn't be nearer the real one than the gap without."], "values": {"filled_shells": {"W 5d": {"electrons_per_atom": 5.2, "centre_eV": -2.47, "lower_mark_eV": -6.6, "upper_mark_eV": -0.6}, "Mo 4d": {"electrons_per_atom": 5.4, "centre_eV": -2.38, "lower_mark_eV": -6.2, "upper_mark_eV": -0.6}, "Te 5s": {"electrons_per_atom": 1.8, "centre_eV": -11.43, "lower_mark_eV": -12.7, "upper_mark_eV": -6.7}, "Te 5p": {"electrons_per_atom": 4.1, "centre_eV": -3.25, "lower_mark_eV": -5.6, "upper_mark_eV": -1.1}}, "shares_within_0.3_eV_of_the_valence_band_top_percent": {"W 5d": 61, "Te 5p": 24, "Mo 4d": 9, "Te 5s": 3, "the rest": 4}, "shares_within_0.3_eV_of_the_conduction_band_bottom_percent": {"Mo 4d": 43, "W 5d": 26, "Te 5p": 23, "Te 5s": 2, "the rest": 6}, "shares_of_the_highest_filled_state_percent": {"W 5d": 77, "Te 5p": 16, "Mo 4d": 5, "the rest": 2}, "shares_of_the_lowest_empty_state_percent": {"W 5d": 32, "Te 5p": 29, "Mo 4d": 29, "Te 5s": 3, "the rest": 7}}, "structure": {"cell": {"a": 3.54, "c": 28.406}, "sites": [["W", "1a", 0, 0, 0], ["W", "2h", "1/3", "2/3", 0.2501], ["Mo", "1b", 0, 0, 0.5], ["Te", "2g", 0, 0, 0.1868], ["Te", "2g", 0, 0, 0.3134], ["Te", "2h", "1/3", "2/3", 0.0633], ["Te", "2h", "1/3", "2/3", 0.4368]], "relaxed_in": "r²SCAN+rVV10", "starting_structure": "a calculated one from the Alexandria database"}, "ground_state": {"method": "r²SCAN+rVV10", "program": "our DFT code", "energy_above_hull_meV_per_atom": 23, "magnetic_order": "none"}, "run_times": {"this_property": ["Our DFT code, r²SCAN+rVV10 single point with density of states (12 atoms, 300 k-points, 972-point k-mesh for the density of states): 39 s on 16 vCPUs (AMD EPYC)."]}}